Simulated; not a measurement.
{"formula": "La4NiIr3", "space_group": "Pmm2", "property": "optical response and colour of a metal", "method": {"name": "r²SCAN", "program": "dft", "known_error": "In our tests on 21 metals, its reflectance near 633 nm missed the measured one by 4 percentage points in the median, but by 19 to 28 in copper, TiN and AuAl₂, and in an earlier test by 38 in VN."}, "notes": ["The spectrum is that of independent particles, without local fields or spin–orbit coupling. The free electrons' damping isn't calculated, but taken as 0.1 eV. The transitions between bands are smeared by 0.1 eV, and their lifetimes, which would smooth peaks and dips, are left out.", "A reflectance is a flat surface's at normal incidence, and the colour is that of its mirror reflection in daylight. They and ε are means over polarisations. The film is free-standing and has that mean ε, and the sunlight is AM1.5G. The sphere is far smaller than the wavelength, and a value for a range is a mean over photon energy.", "r²SCAN misplaces the f levels of La, so the transitions from or to them are unreliable.", "The lowest plasmon is taken as the first energy at which ε₁ rises through zero with an ε₂ under 2, or under 5 if that zero is sharp. The strongest peak of energy loss can lie far higher. Over 8 eV ε₁ often grazes zero, so the plasmon can be many eV wide, and another zero could have counted. Its energy hasn't been tested against measurement."], "values": {"unscreened_plasma_energy_of_free_electrons_eV": 3.44, "least_unscreened_plasma_energy_over_polarisations_eV": 3.11, "polarisation_of_plasmon_and_onset": "along b", "lowest_plasmon_eV": 10.77, "interband_onset_eV": null, "reflectance_percent": {"450 nm": 57, "550 nm": 59, "633 nm": 58, "650 nm": 58}, "permittivity_at_633_nm": {"ε1": 3.1, "ε2": 29}, "interband_ε2": {"0.5 eV": 31, "0.75 eV": 31, "1 eV": 32, "1.25 eV": 34, "1.5 eV": 32, "2 eV": 28, "3 eV": 16, "5 eV": 8.4}, "colour_CIELAB": {"L*": 81, "a*": -1, "b*": 1, "C*": 2}, "sunlight_absorbed_by_an_opaque_piece_percent": 42, "daylight_through_a_10_nm_film_percent": 16, "width_of_hyperbolic_range_eV": 0.0, "absorption_of_a_small_sphere_in_water_um2_per_um3": {"400 to 700 nm": 12, "700 to 1350 nm": 3.5}, "mean_interband_ε2_from_800_to_2500_nm": 32}, "structure": {"cell": {"a": 4.031, "b": 4.217, "c": 11.208}, "sites": [["La", "1a", 0, 0, 0], ["La", "1b", 0, 0.5, 0.2738], ["La", "1c", 0.5, 0, 0.4931], ["La", "1d", 0.5, 0.5, 0.7746], ["Ni", "1a", 0, 0, 0.7029], ["Ir", "1b", 0, 0.5, 0.566], ["Ir", "1c", 0.5, 0, 0.2247], ["Ir", "1d", 0.5, 0.5, 0.0411]], "relaxed_in": "r²SCAN", "starting_structure": "a calculated one from the Alexandria database"}, "ground_state": {"method": "r²SCAN", "program": "dft", "energy_above_hull_meV_per_atom": 28, "magnetic_order": "none"}, "notes_on_the_results": {"notes": ["The free electrons' plasma energy is 3.44 eV (3.5 along a, 3.7 along b and 3.1 along c). The plasmon is given for light polarised along b, where the crystal conducts best. That polarisation's ε₁ first rises through zero at 0.62 eV, but with an ε₂ of 61 that is too damped to count as a plasmon. The lowest zero that is sharp, or has little loss, is the plasmon at 10.77 eV.", "For light polarised along b, the ε₂ of the transitions between bands is already over 1 at 0.3 eV, the lowest energy that is looked at, so no onset is given. A clear window, in which it stays under 1 just above the plasmon, is looked for only where the plasmon lies under 5 eV.", "At 633 nm, by axis, ε is 3.6 + 28i along a, −4.4 + 29i along b and 10 + 29i along c. Depending on the polarisation, it reflects 57% along a, 62% along b and 56% along c, a contrast of 6 points.", "The absorption of a small sphere of it in water has no strong, clear peak between 0.5 and 5 eV, but rises to 65 μm² per μm³ by 5 eV. The sphere's plasmon needs ε₁ near −3.5 and a small ε₂.", "From 1.49 eV to 2.47 eV, ε₁ is negative for one polarisation and positive for another, and that is the widest of several such stretches. But to count as hyperbolic it has to be larger in size than ε₂ in both, and no such range is 0.05 eV wide. Within that stretch it comes nearest at 2.15 eV, where ε is 1.1 + 26i along a, −6.1 + 27i along b and 6.0 + 27i along c."]}, "run_times": {"this_property": ["r²SCAN single point with independent-particle optics (8 atoms, 324 k-points, 122 empty bands): 87 min on 4 vCPUs (AMD EPYC)."]}}